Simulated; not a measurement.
{"formula": "InGa12Al6", "space_group": "R-3m", "property": "plasma frequency and Fermi velocity", "method": {"name": "r²SCAN", "program": "The DFT code and BoltzTraP2 26.3.1", "known_error": "In our tests on 28 metals, its plasma frequencies missed the measured ones by 13% in the median and were mostly too high, most of all in the magnets Fe and FeSn, at 1.7 and 2.6 times the measured."}, "notes": ["BoltzTraP2 interpolated the bands from 9440 irreducible k-points. The sums over the Fermi surface are at 300 K, without spin–orbit coupling. The plasma frequency is Drude's, unscreened. All electrons are taken to have one mean free path λ, which isn't calculated. Correlations that make electrons heavier are left out."], "values": {"plasma_frequency_eV": 5.81, "rms_fermi_velocity_1e5_m_per_s": 8.27, "resistivity_times_mean_free_path_1e-16_ohm_m2": 12.9, "lowest_plasma_frequency_eV": 5.48, "highest_plasma_frequency_eV": 5.96, "resistivity_times_mean_free_path_along_best_axis_1e-16_ohm_m2": 12.3, "resistivity_times_mean_free_path_along_worst_axis_1e-16_ohm_m2": 14.2}, "structure": {"cell": {"a": 12.099, "c": 8.332}, "sites": [["In", "3a", 0, 0, 0], ["Ga", "18g", 0.3859, 0, 0.5], ["Ga", "18h", 0.0864, 0.9136, 0.2626], ["Al", "18h", 0.1284, 0.8716, 0.5682]], "relaxed_in": "r²SCAN", "starting_structure": "a calculated one from the Alexandria database"}, "ground_state": {"method": "r²SCAN", "program": "dft", "energy_above_hull_meV_per_atom": 82, "magnetic_order": "none"}, "notes_on_the_results": {"notes": ["The plasma frequency is 5.96 eV in the ab plane and 5.48 along c, with a root mean square of 5.81. On their own k-mesh, these sums have 0.35 states per eV and atom at the Fermi level.", "The resistivity times λ is 12.3 × 10⁻¹⁶ Ω m² in the ab plane and 14.2 along c, with a harmonic mean of 12.9."]}, "run_times": {"this_property": ["r²SCAN single point with band energies, 20 runs (19 atoms, 175 k-points): from 7 s (bands at 32 k-points) to 4.0 min (bands at 1,573 k-points) on 16 vCPUs, summing to 26 min.", "BoltzTraP2, band interpolation and Boltzmann transport, 5 runs (19 atoms, 10 bands): from 10 s (32 irreducible k-points) to 33 s (1,313 irreducible k-points) on 4 vCPUs (AMD EPYC), summing to 92 s.", "BoltzTraP2, band interpolation and Boltzmann transport, 2 runs (19 atoms, 10 bands): 52 s (3,588 irreducible k-points) and 6.3 min (9,440 irreducible k-points) on 32 vCPUs.", "Together these used 11 vCPU-hours."]}}